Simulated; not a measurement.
{"fragment": "Si2H6", "formula": "Si2H6", "covered_by": "F*, 10 in the cell, or 9.9 a nm²", "face": "Rh(111)", "about": "Part of a network of reactions for the thermal atomic layer deposition of Rh on itself. The slab was cut from the crystal at rev-vdW-DF2's lattice (a = 3.811 Å), and is 6.6 Å thick, with its lowest 50% of atoms held. In rev-vdW-DF2's tests of this slab with Cl, CO and an adatom, a finer k-mesh than the energies' moved an energy of adsorption by up to 0.01 eV (0.6%), a wider cell (where the site was the same) by 0.04 eV (2.1%), and more held layers by 0.06 eV (3.0%), where the percentages are of those energies' mean size. The clean slab has no moment in rev-vdW-DF2, but r²SCAN+rVV10 has a magnetic state that is 3 meV an atom lower, which isn't used.", "method": "Plane-wave PAW DFT in our DFT code. rev-vdW-DF2 made the structures and vibrations, from starts that learned potentials proposed, and r²SCAN+rVV10, optB88-vdW and RPBE are single points on those structures. optB88-vdW is close kin to rev-vdW-DF2, so their agreement shows little. RPBE has no dispersion, so it binds large fragments too weakly, to the slab and to each other. A star marks what is adsorbed. Energies are electronic, with no zero-point energy unless they say so. PET-MAD ran with D3 dispersion. The slab is Rh64, with its lowest 32 atoms held, in a cell of 1.01 nm² by 25 Å, with a dipole correction. Its k-mesh is 2×2 shifted for structures and 3×3 shifted for energies, which are extrapolated from a Gaussian smearing of 0.2 eV. Each energy had a search for lower electronic states. rev-vdW-DF2's also tested for a magnet, and the other methods have spin only where it found one. In a bond or a structure the slab's atoms are marked (s) and the layer's (l), and z is from the slab's highest atom under the layer alone. Atoms count as bonded within 1.22 times the sum of their covalent radii plus 0.1 Å, and hollows of different stacking aren't told apart. Wavenumbers are with the slab held still, so by the reduced mass the stretch of a bond to one of its atoms is too low, by up to about half where that atom is much the lighter. The layer is held still too, so the stretch of a heavy atom's bond to one of its light atoms can be several times too low. The layer's copies are spectators, and whatever the equation names is added to them. Every structure has that same count, which stay whole on the slab but are arranged anew, and its energy is taken against the layer alone, as its own search arranged it, which needn't be the lowest way. What is added can squeeze the spectators into the rest of a small cell, which can cost more than on a wide face at this coverage. Only a metal atom that is added, bare or in a complex, may bond to spectators, and not if one of its ligands is their like. Any other bond to one counts as another species, and so as another step. Whether such a layer would form, or last at a process's temperature, isn't tested here.", "the_layer_alone_in_rev-vdW-DF2": {"copies_by_their_bonds": {"F to 2 Rh": 4, "F to 1 Rh": 3, "F to 3 Rh": 3}}, "known_errors": ["Against 9 binding energies of H, O and small molecules on Ru, Rh and Ir, derived from measurements, the mean absolute error was 0.33 eV (29% of the mean size) in rev-vdW-DF2, 0.49 (43%) in r²SCAN+rVV10, 0.33 (29%) in optB88-vdW and 0.29 (25%) in RPBE. In rev-vdW-DF2, all of them were too strong. RPBE's error is mostly that of NH₃ and two alkanes, which it binds too weakly or not at all. In rev-vdW-DF2, 7 differences between them of over 0.2 eV (0.61 on average) were 25% off, and 100% had the right sign. So rev-vdW-DF2 missed our pass mark (0.2 eV and 25%, with differences under 50% off and 85% right in sign). Trends between faces are barely tested. No measured case had a halogen, a precursor or a large ligand, or was on Mo or a compound.", "That check is of clean faces. Among spectators only two values were checked, water's binding among O on Ru and CO's barrier to burning among O on Rh (with 0.44 of a layer, against the measured 0.5), and the mean absolute error was 0.18 eV (20% of the mean size) in rev-vdW-DF2, 0.33 (37%) in r²SCAN+rVV10, 0.18 (21%) in optB88-vdW and 0.27 (30%) in RPBE. These are too few for a pass.", "A lower arrangement may exist. A fragment that is no step's reactant has seldom had such a start.", "Of 161 random states and tops on covered faces, a search twice as long from another seed found one lower by over 0.1 eV for 29 (18%), by 1.12 eV at most, and only a higher one for 25. It found one for 1 of the 2 that had none.", "In 14 random cases with no spin in the narrower cells, VASP's r²SCAN+rVV10 gave the saddles' heights over their two ends within 0.008 eV of this program's on average (1.0% of their mean size), and 0.04 eV at worst."], "search": "The learned potential PET-MAD relaxed 56 starts, and then 32 changes to the lowest. The starts brought the free molecule down onto the layer or into a hole in it, so a lower form may lie behind a barrier. Some were set aside, as it broke up (16 starts); it bonded to a spectator (9 starts); a spectator rose out of contact with the slab (4 starts). Another learned potential relaxed the lowest again. DFT relaxed 6 of the proposed structures.", "reaction": "Si2H6(g) → Si2H6*", "its_energy_eV": {"covered": {"rev-vdW-DF2": -2.14, "r²SCAN+rVV10": -2.58, "optB88-vdW": -1.94, "RPBE": -0.48, "range": "2.10 eV, 118% of their mean size (0.64 eV without RPBE)", "signs": "agree"}}, "entrance": "PET-MAD pressed the molecule through the layer onto the slab and lifted it off in several ways, and DFT relaxed only the highest point of the lowest one or two, with the height of its centre held and springs that keep its bonds from stretching far, which can raise it. A point whose layer then moved by over 0.8 Å is passed over, so the easiest way in may be lower. It lay 3.3 Å from the slab, and at -0.30 eV against the free molecule in rev-vdW-DF2. So no clear barrier over the gas was seen, but the potential may hide one further in. The layer moved by up to 0.4 Å in that relaxation, so a point further in may lie higher.", "in_rev-vdW-DF2": {"bonded": "Si to 1 Rh; H to 1 Rh (×3); Si to 3 Rh", "bonds_to_the_slab_Å": {"Si1–Rh(s)": [2.62], "H2–Rh(s)": [1.71], "Si5–Rh(s)": [2.39, 2.45, 2.86], "H6–Rh(s)": [1.62], "H8–Rh(s)": [1.64]}, "own_bonds_Å": {"Si1–H2": 1.7, "Si1–H3": 1.49, "Si1–H4": 1.48, "Si1–Si5": 2.35, "Si5–H6": 1.82, "Si5–H7": 1.49, "Si5–H8": 1.77}, "bader_charge_e": 0.94, "bader_charges_e": {"Si1": 1.83, "H2": -0.38, "H3": -0.56, "H4": -0.56, "Si5": 1.57, "H6": -0.17, "H7": -0.54, "H8": -0.25}, "work_function_eV": {"the_layer_alone": 7.8, "with_it": 6.68}, "wavenumbers_cm-1": "90 129 159 169 256 331 362 394 412 460 498 524 600 634 813 869 929 1095 1404 1734 1819 2134 2182 2226", "to_the_nearest_spectators_Å": ["H6–F(l) 2.29", "H8–F(l) 2.31", "Si5–F(l) 2.83"], "structure_Å": "Si1 0.00 0.00 2.67; H2 1.01 0.01 1.31; H3 0.94 -0.86 3.44; H4 -0.07 1.41 3.13; Si5 -1.98 -1.10 2.04; H6 -3.26 0.12 1.62; H7 -2.78 -1.54 3.22; H8 -1.53 -2.76 1.66; Rh(s) -0.16 -0.12 0.06; Rh(s) -2.89 -0.13 0.06; Rh(s) -1.54 -2.45 0.05; F(l) -5.26 1.22 1.60; F(l) -1.64 -5.07 1.63; F(l) -4.40 -2.56 1.89"}, "notes": ["On the clean face it relaxed to 2 SiH* + 4 H*."], "doubts": ["Some of these results are doubtful; see the notes after them."], "notes_on_the_results": {"doubts": ["On PET-MAD 29 of 56 starts of Si2H6* broke up, so it may split where it reaches the slab, as most of those starts put it in a ready hole in the layer. Its state is only the lowest that stayed whole."]}, "run_times": ["a search for a fragment's layers with the learned potential PET-MAD (88 atoms): 1,709 s on 16 vCPUs (AMD EPYC).", "anneals by molecular dynamics, and relaxations with a learned potential, and not DFT (74 atoms): 104 s on one shared H100.", "relaxations with a learned potential, and not DFT, 2 runs (74 to 82 atoms): 1 s each on one shared H100.", "rev-vdW-DF2 relaxation of a slab in our DFT code, 10 runs (74 to 82 atoms): 43 to 312 s each on 16 vCPUs (AMD EPYC, Intel Xeon).", "rev-vdW-DF2 single point on a slab in our DFT code, with a search for lower electronic states, 7 runs (74 to 82 atoms): 21 to 797 s each on 16 vCPUs (AMD EPYC, Intel Xeon).", "a search for a fragment's poses with the learned potential PET-MAD (72 atoms): 198 s on 16 vCPUs (AMD EPYC).", "a search for a fragment's poses among spectators with the learned potential PET-MAD (82 atoms): 709 s on 16 vCPUs (Intel Xeon).", "r²SCAN+rVV10 single point on a slab in our DFT code, with a search for lower electronic states, 4 runs (74 to 82 atoms): 254 to 645 s each on 16 vCPUs (AMD EPYC, Intel Xeon).", "optB88-vdW single point on a slab in our DFT code, with a search for lower electronic states, 4 runs (74 to 82 atoms): 53 to 110 s each on 16 vCPUs (AMD EPYC, Intel Xeon).", "RPBE single point on a slab in our DFT code, with a search for lower electronic states, 4 runs (74 to 82 atoms): 46 to 104 s each on 16 vCPUs (AMD EPYC, Intel Xeon).", "rev-vdW-DF2 force constants of an adsorbate by finite differences in our DFT code, 2 runs (82 atoms): 318 to 466 s each on 16 vCPUs (AMD EPYC, Intel Xeon).", "rev-vdW-DF2 relaxation with a molecule's height held in our DFT code, with the learned potential PET-MAD choosing the steps, 2 runs (82 atoms): 209 to 342 s each on 16 vCPUs (AMD EPYC, Intel Xeon)."]}